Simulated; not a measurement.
{"step": "H2O* → OH* + H*", "covered_by": "O*, 12 in the cell, or 10.8 a nm²", "face": "CoSi₂(111)", "about": "Part of a network of reactions for the thermal atomic layer deposition of CoSi2 on itself. The slab was cut from the crystal at rev-vdW-DF2's lattice (a = 5.349 Å), and is 10.7 Å thick, with its lowest 50% of atoms held and Si outermost. In rev-vdW-DF2 it had the lowest surface energy of 18 endings of 9 low-index faces that aren't polar, each in its smallest cell, at chemical potentials midway between those of the film's equilibria with its two neighbouring solids. In rev-vdW-DF2's tests of this slab with Cl, CO and an adatom, a finer k-mesh than the energies' moved an energy of adsorption by up to 0.02 eV (1.6%), a wider cell (where the site was the same) by 0.01 eV (1.2%), and more held layers by 0.09 eV (7.5%), where the percentages are of those energies' mean size.", "method": "Plane-wave PAW DFT in our DFT code. rev-vdW-DF2 made the structures and vibrations, from starts that learned potentials proposed, and r²SCAN+rVV10, optB88-vdW and RPBE are single points on those structures. optB88-vdW is close kin to rev-vdW-DF2, so their agreement shows little. RPBE has no dispersion, so it binds large fragments too weakly, to the slab and to each other. A star marks what is adsorbed. Energies are electronic, with no zero-point energy unless they say so. PET-MAD ran with D3 dispersion. The slab is Co36Si72, with its lowest 54 atoms held, in a cell of 1.12 nm² by 25 Å, with a dipole correction. Its k-mesh is 2×2 shifted for structures and 3×3 shifted for energies, which are extrapolated from a Gaussian smearing of 0.2 eV. Each energy had a search for lower electronic states. rev-vdW-DF2's also tested for a magnet, and the other methods have spin only where it found one. In a bond or a structure the slab's atoms are marked (s) and the layer's (l), and z is from the slab's highest atom under the layer alone. Atoms count as bonded within 1.22 times the sum of their covalent radii plus 0.1 Å, and hollows of different stacking aren't told apart. Wavenumbers are with the slab held still, so by the reduced mass the stretch of a bond to one of its atoms is too low, by up to about half where that atom is much the lighter. The layer is held still too, so the stretch of a heavy atom's bond to one of its light atoms can be several times too low. The layer's copies are spectators, and whatever the equation names is added to them. Every structure has that same count, which stay whole on the slab but are arranged anew, and its energy is taken against the layer alone, as its own search arranged it, which needn't be the lowest way. What is added can squeeze the spectators into the rest of a small cell, which can cost more than on a wide face at this coverage. Only a metal atom that is added, bare or in a complex, may bond to spectators, and not if one of its ligands is their like. Any other bond to one counts as another species, and so as another step. Whether such a layer would form, or last at a process's temperature, isn't tested here. Each reactant and product is at its lowest found, in a cell of its own with the whole layer.", "the_layer_alone_in_rev-vdW-DF2": {"copies_by_their_bonds": {"O to 1 Co and 1 Si": 4, "O to 2 Si": 4, "O to 2 Co and 1 Si": 2, "O to 1 Co and 2 Si": 2}, "copies_under_a_slab_atom": 1, "it_rebuilds_the_face": "It moves atoms of the slab by up to about 1.7 Å."}, "search": "The learned potential PET-MAD began 18 scans and 40 guesses with the bonds half made, tried tops in 64 further arrangements of the spectators, and refined the lowest. DFT tried 2 of its lowest paths, and a lower one may exist. Moves between sites, of the spectators too, are taken to be faster than the step.", "known_errors": ["Against 15 barriers of small molecules on Ru, Rh, Ir and NiAl, derived from measurements (three are those of functionals that match molecular beams, one of them RPBE), the mean absolute error was 0.41 eV (46% of the mean size) in rev-vdW-DF2, 0.50 (55%) in r²SCAN+rVV10, 0.35 (39%) in optB88-vdW and 0.16 (18%) in RPBE. On average rev-vdW-DF2 put the 7 from the gas 0.56 eV (77%) too low, the 5 splittings on the surface 0.29 eV (31%) too low and the 3 recombinations 0.28 eV (22%) too high. In rev-vdW-DF2, 29 differences between them of over 0.2 eV (0.87 on average) were 58% off, and 86% had the right sign. So rev-vdW-DF2 missed our pass mark (0.2 eV and 25%, with differences under 50% off and 85% right in sign). RPBE met it. Trends between faces are barely tested. No measured case had a halogen, a precursor or a large ligand, or was on Mo or a silicide.", "That check is of clean faces. Among spectators only two values were checked, water's binding among O on Ru and CO's barrier to burning among O on Rh (with 0.44 of a layer, against the measured 0.5), and the mean absolute error was 0.18 eV (20% of the mean size) in rev-vdW-DF2, 0.33 (37%) in r²SCAN+rVV10, 0.18 (21%) in optB88-vdW and 0.27 (30%) in RPBE. These are too few for a pass.", "A lower arrangement may exist. A fragment that is no step's reactant has seldom had such a start.", "Of 161 random states and tops on covered faces, a search twice as long from another seed found one lower by over 0.1 eV for 29 (18%), by 1.12 eV at most, and only a higher one for 25. It found one for 1 of the 2 that had none.", "In 14 random cases with no spin in the narrower cells, VASP's r²SCAN+rVV10 gave the saddles' heights over their two ends within 0.008 eV of this program's on average (1.0% of their mean size), and 0.04 eV at worst."], "outcome": "The top is a saddle that was converged on DFT's forces, with a negative curvature along its mode. DFT relaxations from its two sides gave the structures before and after it. Those could stop at 0.05 eV/Å, so either may be a shelf and no true minimum.", "top_above_the_free_molecule_eV": {"covered": {"r²SCAN+rVV10": -0.55, "optB88-vdW": -0.36, "RPBE": 0.1, "signs": "differ, but only by RPBE's"}, "clean": {"rev-vdW-DF2": 0.03, "r²SCAN+rVV10": -0.08, "optB88-vdW": 0.08, "RPBE": 0.45}}, "rise_of_the_top_from_the_clean_face_eV": {"r²SCAN+rVV10": -0.47, "optB88-vdW": -0.45, "RPBE": -0.34, "signs": "agree"}, "in_rev-vdW-DF2": {"apart": {"OH*": "O to 1 Si"}, "along_the_path": {"before": {"eV_against_the_top_on_the_structures_mesh": -0.52, "parting_O1–H3_Å": 0.98, "bonded": "O to 1 Si"}, "top": {"eV_against_the_top_on_the_structures_mesh": 0.0, "parting_O1–H3_Å": 1.29, "bonded": "O to 1 Si"}, "after": {"eV_against_the_top_on_the_structures_mesh": -1.17, "parting_O1–H3_Å": 2.68, "bonded": "O to 1 Si; H to 1 Co and 1 Si"}}, "at_the_top": {"bonds_to_the_slab_Å": {"O1–Si(s)": [1.77]}, "own_bonds_Å": {"O1–H2": 1.0}, "bader_charge_e": -0.37, "bader_charges_e": {"O1": -1.26, "H2": 0.61, "H3": 0.27}, "work_function_eV": {"the_layer_alone": 6.09, "with_it": 5.91}, "to_the_nearest_spectators_Å": ["H2–O(l) 1.88", "H3–O(l) 3.39", "H3–O(l) 3.42"], "structure_Å": "O1 0.00 0.00 0.32; H2 0.85 0.30 0.74; H3 0.08 -1.18 -0.19; Si(s) -0.06 0.45 -1.39; O(l) 2.46 1.12 0.22; O(l) 1.89 -4.05 -0.19; O(l) -1.92 -3.94 -0.04"}}, "notes": ["In rev-vdW-DF2 the reactant's state has a rearranged layer and slab, which by themselves lie 1.25 eV below those against which the top is taken. The path wasn't joined to it, so no energy or rate is taken from that state."], "doubts": ["Some of these results are doubtful; see the notes after them."], "notes_on_the_results": {"doubts": ["OH*, with the layer, moves an atom of the slab by about 2.06 Å, so it doesn't simply lie on the face as that was cut.", "In rev-vdW-DF2 2 of 3 starts of OH* didn't stay as they were. The lowest of those moved an atom of the surface by 2.5 Å, 0.74 eV below the given state, which may be short-lived.", "The top, with the layer, moves an atom of the slab by about 2.18 Å, so it doesn't simply lie on the face as that was cut."]}, "run_times": ["a search for a fragment's layers with the learned potential PET-MAD (126 atoms): 4,763 s on 16 vCPUs (AMD EPYC).", "anneals by molecular dynamics, and relaxations with a learned potential, and not DFT (120 atoms): 95 s on one shared H100.", "relaxations with a learned potential, and not DFT (120 atoms): 3 s on one shared H100.", "rev-vdW-DF2 relaxation of a slab in our DFT code, 5 runs (120 atoms): 89 to 260 s each on 16 vCPUs (AMD EPYC).", "rev-vdW-DF2 single point on a slab in our DFT code, with a search for lower electronic states, 5 runs (120 to 123 atoms): 16 to 1,136 s each on 16 vCPUs (AMD EPYC, Intel Xeon).", "a search for a fragment's poses with the learned potential PET-MAD (111 atoms): 383 s on 16 vCPUs (AMD EPYC).", "a search for a step's saddles with the learned potential PET-MAD, 2 runs (111 to 123 atoms): 2,039 to 2,927 s each on 16 vCPUs (AMD EPYC, Intel Xeon).", "a search for a fragment's poses among spectators with the learned potential PET-MAD (123 atoms): 1,600 s on 16 vCPUs (AMD EPYC).", "rev-vdW-DF2 search for a saddle and its ends in our DFT code, with the learned potential PET-MAD choosing the steps (123 atoms): 1,890 s on 16 vCPUs (Intel Xeon).", "r²SCAN+rVV10 single point on a slab in our DFT code, with a search for lower electronic states, 3 runs (120 to 123 atoms): 180 to 305 s each on 16 vCPUs (AMD EPYC).", "optB88-vdW single point on a slab in our DFT code, with a search for lower electronic states, 3 runs (120 to 123 atoms): 64 to 112 s each on 16 vCPUs (AMD EPYC, Intel Xeon).", "RPBE single point on a slab in our DFT code, with a search for lower electronic states, 3 runs (120 to 123 atoms): 63 to 97 s each on 16 vCPUs (AMD EPYC, Intel Xeon).", "rev-vdW-DF2 force constants of an adsorbate by finite differences in our DFT code (123 atoms): 914 s on 16 vCPUs (Intel Xeon)."]}